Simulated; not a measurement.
{"formula": "LaIr2SnGe", "space_group": "P4/nmm", "property": "Bader charges", "method": {"name": "r²SCAN, with Bader's analysis of the density", "program": "our DFT code", "known_error": "In our tests on over 100 crystals, our DFT code's and VASP's mean charges of an element differed by 0.01 e in the median, and by about 0.3 e at most, in perchlorates, where our DFT code's match a calculation with all the electrons."}, "notes": ["Sites are numbered by element in the order of the structure's list, and are given only where an element's atoms differ by 0.05 e or more.", "A Bader charge is not an oxidation state: in a salt it's usually smaller, and in an alloy it also counts how the atoms share the space.", "Our own script averages the atoms' charges, and gives any maximum of the density on a bond between two like atoms of a non-metal or metalloid to those atoms.", "Electrons between the atoms, as in an electride, count as an atom's unless the density has a maximum there.", "The values leave out spin–orbit coupling."], "caution": "The crystal's structure or ground state is in some doubt; see the notes after the results.", "values": {"mean_charges_e": {"La": 1.65, "Ir": -1.19, "Sn": 0.49, "Ge": 0.24}, "charges_of_unlike_sites_e": {"Ir1": -1.01, "Ir2": -1.36}, "mean_basin_volumes_Å3": {"La": 21.3, "Ir": 23.6, "Sn": 18.6, "Ge": 15.2}}, "structure": {"origin_choice": 2, "cell": {"a": 4.429, "c": 10.426}, "sites": [["La", "2c", 0.25, 0.25, 0.266], ["Ir", "2a", 0.75, 0.25, 0], ["Ir", "2c", 0.25, 0.25, 0.6111], ["Sn", "2c", 0.25, 0.25, 0.863], ["Ge", "2b", 0.75, 0.25, 0.5]], "relaxed_in": "r²SCAN", "starting_structure": "a calculated one from the Open Quantum Materials Database"}, "ground_state": {"method": "r²SCAN", "program": "our DFT code", "energy_above_hull_meV_per_atom": 51, "magnetic_order": "none"}, "notes_on_the_results": {"notes": ["The remaining notes are on the crystal's structure and ground state.", "The crystal lies 51 meV per atom above another structure of this formula, one from our own calculations in space group P4/nmm too but with its atoms arranged differently."]}, "run_times": {"this_property": ["Our DFT code, r²SCAN single point with Bader charges (10 atoms, 432 k-points): 26 s on 4 vCPUs (AMD EPYC)."]}}